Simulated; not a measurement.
{"series": "Co in place of Al at the interfaces of Al3Sc (L12)", "what_changes": "the other material or the faces that meet", "about": "These values are gathered from the members' own records, and the series may have further members that aren't given here. A pair of members is compared in the methods that have both. The methods disagree on it if two put it in opposite orders, each by more than any stated margin, and it's otherwise too close to tell if one is within that margin. Signs are counted likewise. A percentage is null where the mean size is within the margin. Agreement between methods doesn't show that they're right.", "quantities": [{"quantity": "segregation energy, in eV: the guest's lowest form at the interface less its lowest in the bulk, so negative where it's bound", "methods_and_checks": [{"for": ["coincidence interface of Al3Sc(111) with two sheets of graphene"], "about": "r²SCAN+rVV10 relaxations, from a learned potential's search, with the other methods as single points on those structures, scaled to their own lattices. They're at 0 K, with one guest in a small periodic cell. A guest is kept to its named sort of site, in the bulk too, though it may prefer another. In our tests on 6 cases at interfaces, twice the area moved the lowest segregation energy by 0.04 eV on average (8% of the mean size, and at most 0.11 eV), and the change in the work of separation by 0.07 eV on average (8% of the mean size, and at most 0.18 eV). Harder searches on other potentials found a form over 0.05 eV lower, in the bulk or at the interface, in none of 20 random cases, and on the faces in 4 of 20. None of those tests had a compound wire or SiO2. Too few measurements could be compared to pass or fail our segregation energies at interfaces. Against the only one, a loosely measured enthalpy at Al's interface with Al₂O₃, r²SCAN bound the guest too weakly, by 57% of the measured size."}, {"for": ["coincidence interface of Al3Sc(111) with Ti(0001)", "coincidence interface of Al3Sc(111) with Ru(0001)", "coincidence interface of Al3Sc(111) with Ti-terminated TiN(111)", "coincidence interface of Al3Sc(111) with Ta-terminated WC-type TaN(0001)", "coincidence interface of Al3Sc(111) with N-terminated TiN(111)", "coincidence interface of Al3Sc(111) with N-terminated WC-type TaN(0001)", "coincidence interface of Al3Sc(111) with O-terminated α-quartz SiO2(0001)"], "about": "r²SCAN relaxations, from a learned potential's search, with the other methods as single points on those structures, scaled to their own lattices. They're at 0 K, with one guest in a small periodic cell. A guest is kept to its named sort of site, in the bulk too, though it may prefer another. In our tests on 6 cases at interfaces, twice the area moved the lowest segregation energy by 0.04 eV on average (8% of the mean size, and at most 0.11 eV), and the change in the work of separation by 0.07 eV on average (8% of the mean size, and at most 0.18 eV). Harder searches on other potentials found a form over 0.05 eV lower, in the bulk or at the interface, in none of 20 random cases, and on the faces in 4 of 20. None of those tests had a compound wire or SiO2. Too few measurements could be compared to pass or fail our segregation energies at interfaces. Against the only one, a loosely measured enthalpy at Al's interface with Al₂O₃, r²SCAN bound the guest too weakly, by 57% of the measured size."}], "members": [{"member": "coincidence interface of Al3Sc(111) with two sheets of graphene", "r²SCAN+rVV10": 0.38, "rev-vdW-DF2": 0.51, "RPBE+D4": 0.48}, {"member": "coincidence interface of Al3Sc(111) with Ti(0001)", "r²SCAN": 0.15, "PBEsol": 0.28, "RPBE": 0.24}, {"member": "coincidence interface of Al3Sc(111) with Ru(0001)", "r²SCAN": 0.04, "PBEsol": 0.13, "RPBE": 0.13}, {"member": "coincidence interface of Al3Sc(111) with Ti-terminated TiN(111)", "r²SCAN": 0.16, "PBEsol": 0.3, "RPBE": 0.27}, {"member": "coincidence interface of Al3Sc(111) with Ta-terminated WC-type TaN(0001)", "r²SCAN": 0.35, "PBEsol": 0.47, "RPBE": 0.44}, {"member": "coincidence interface of Al3Sc(111) with N-terminated TiN(111)", "r²SCAN": -0.02, "PBEsol": -0.03, "RPBE": 0.0}, {"member": "coincidence interface of Al3Sc(111) with N-terminated WC-type TaN(0001)", "r²SCAN": -0.07, "PBEsol": -0.12, "RPBE": -0.07}, {"member": "coincidence interface of Al3Sc(111) with O-terminated α-quartz SiO2(0001)", "note": "A form that counts at the interface moves three or more of the host's atoms by over 0.6 Å in this narrow cell, so its energy may depend on the coverage. ", "r²SCAN": -1.16, "PBEsol": -1.06, "RPBE": -1.15}], "agreement": {"margin": 0.05, "PBEsol against r²SCAN": {"on_each_member's_sign": {"agree": 5, "disagree": 0, "too_close_to_tell": 2}, "on_each_pair's_order": {"agree": 19, "disagree": 0, "too_close_to_tell": 2}, "mean_difference": 0.0743, "mean_absolute_difference_as_percent_of_the_mean_size": 32.8, "mean_absolute_difference_in_changes_between_members_as_percent_of_their_mean_size": 17.1}, "RPBE against r²SCAN": {"on_each_member's_sign": {"agree": 5, "disagree": 0, "too_close_to_tell": 2}, "on_each_pair's_order": {"agree": 19, "disagree": 0, "too_close_to_tell": 2}, "mean_difference": 0.0586, "mean_absolute_difference_as_percent_of_the_mean_size": 21.0, "mean_absolute_difference_in_changes_between_members_as_percent_of_their_mean_size": 10.9}}}]}